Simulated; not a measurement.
{"formula": "Li2SrSiO4", "space_group": "P3_121", "property": "large polarons", "method": {"name": "r²SCAN, by Fröhlich's model and Feynman's solution of it, from the band masses, the Born charges and the vibrations at Γ", "program": "dft", "known_error": "In our tests on six simple semiconductors and halides, the electrons' coupling lay within 20% of the value that follows from measurements in five (listed by Devreese, arXiv:cond-mat/0004497) and was half of it in CuCl (whose measured phonon we took from memory), and holes, edges of d or f bands and compounds of Pb, Bi or Po weren't tested."}, "notes": ["Masses are in electron masses, at the polar phonons' energy from each band edge, and α is the Fröhlich coupling. The model leaves out short-range forces, which can trap a carrier whatever its α.", "Here k is in the reciprocal vectors of the cell that is given.", "The remaining notes are on the crystal's structure and ground state.", "The gap in r²SCAN is typically 20 to 30% too narrow, by our tests."], "values": {"electron_frohlich_coupling": 2.73, "electron_polaron_binding_meV": 187, "electron_polaron_mass_m_e": 1.1, "hole_frohlich_coupling": 7.01, "hole_polaron_binding_meV": null, "hole_polaron_mass_m_e": null, "mean_longitudinal_polar_phonon_meV": 66}, "structure": {"cell": {"a": 5.014, "c": 12.435}, "sites": [["Li", "6c", 0.0724, 0.4093, 0.4208], ["Sr", "3a", 0.4178, 0, "1/3"], ["Si", "3b", 0.2778, 0, "5/6"], ["O", "6c", 0.0352, 0.4856, 0.0602], ["O", "6c", 0.0679, 0.7612, 0.4963]], "relaxed_in": "r²SCAN", "starting_structure": "a calculated one from the Materials Project"}, "ground_state": {"method": "r²SCAN", "program": "dft", "energy_above_hull_meV_per_atom": 0, "magnetic_order": "none"}, "notes_on_the_results": {"notes": ["ε∞ is 2.83 and ε₀ is 7.83, and 1/ε∞ − 1/ε₀, as a mean over directions, is 0.226. The longitudinal polar modes that screen most lie between 29 and 121 meV. One mean stands for them only roughly.", "Electrons, at Γ: the conductivity mass is 0.66, and α uses ⟨√m⟩² = 0.66. Summed over the polar modes, α is 2.73, and with a mean phonon of 66 meV the length √(ħ/2mω) is 9.4 Å. The polaron is bound by 187 meV, and its mass is 1.1.", "Holes, at M: the conductivity mass is 3.9, and α uses ⟨√m⟩² = 4.3. Summed over the polar modes, α is 7.01, and with a mean phonon of 66 meV the length √(ħ/2mω) is 3.7 Å. The polaron is bound by 536 meV, and its mass is 68. The polaron's binding and mass count as no value, since so strongly coupled a carrier may well trap itself and hop, which a large polaron's model doesn't describe. Another valley at a point near k = (0.12, 0.06, 0.48), 0.11 eV further from the gap, is left out."]}, "run_times": {"this_property": ["r²SCAN DFPT Γ-point phonons, permittivity and Born charges with their ground state (24 atoms, 50 k-points, further k-points of its own for the field's response): 3.2 min on 4 vCPUs (Intel Xeon 6975P-C).", "r²SCAN single point with band energies, 2 runs (24 atoms, 50 k-points): 15 s (bands at 56 k-points) and 19 s (bands at 98 k-points) on 16 vCPUs (AMD EPYC).", "r²SCAN single point with band energies, 3 runs (24 atoms, 50 k-points): from 15 s (bands at 4 k-points) to 17 s (bands at 14 k-points) on 4 vCPUs (AMD EPYC), summing to 48 s.", "Together these used 25 vCPU-minutes."]}}